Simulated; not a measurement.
{"formula": "Y3Ga5O12", "space_group": "Ia-3d", "property": "relaxed structure and ground state", "method": {"name": "PBE", "program": "dft", "in_general": "The crystal is relaxed with density functional theory in a plane-wave PAW code, using PBE, a GGA functional, with spin. DFT starts from a learned potential's guess (PET-MAD or PET-OMat) where that lies near the starting structure, and from the starting structure too where the guess goes far. A few collinear magnetic orders are tried wherever a moment survives, and the relaxation keeps the starting symmetry unless such an order lowers it. All this is at 0 K, for perfectly ordered crystals, without zero-point energy, spin–orbit coupling, a Hubbard U or long-range dispersion forces."}, "values": {"volume_Å3_per_atom": 11.95, "density_g_per_cm3": 5.61, "formation_energy_eV_per_atom": -2.53, "band_gap_eV": 3.38, "least_direct_gap_eV": 3.38, "magnetic_order": "none"}, "structure": {"cell": {"a": 12.412}, "sites": [["Y", "24c", 0.125, 0, 0.25], ["Ga", "16a", 0, 0, 0], ["Ga", "24d", 0.375, 0, 0.25], ["O", "96h", 0.0267, 0.0554, 0.6505]], "relaxed_in": "PBE", "starting_structure": "a measured one from the Crystallography Open Database", "before_relaxation": {"space_group": "Ia-3d", "cell": {"a": 12.273}, "sites": [["Y", "24c", 0.125, 0, 0.25], ["Ga", "16a", 0, 0, 0], ["Ga", "24d", 0.375, 0, 0.25], ["O", "96h", 0.0274, 0.0546, 0.6493]]}}, "measured": ["Measured at an unlisted temperature: a = 12.273 Å (Nakatsuka et al., Acta Crystallographica B, 1995; COD 2101373). The relaxed volume is 3.4% larger. In the measured cell, the relaxed fractional coordinates put every atom within 0.02 Å of its measured place."], "notes_on_the_results": {"notes": ["Relaxed Y₃Ga₅O₁₂: space group Ia-3d, 80 atoms in the primitive cell, 11.95 Å³ per atom, 5.61 g/cm³", "Neighbours: Y has 8 O (4 at 2.35 and 4 at 2.46 Å). Ga1 has 6 O at 2.02 Å [GaO₆ octahedron, angles 84 to 96°]. Ga2 has 4 O at 1.87 Å [GaO₄ tetrahedron, angles 98 to 115°]. O has 2 Ga at 1.87 and 2.02 Å (126° apart) and 2 Y at 2.35 and 2.46 Å. The shortest Y–Ga distance is 3.10 Å, Ga–Ga 3.47 Å and Y–Y 3.80 Å.", "Formation energy: −2.530 eV per atom, from hcp Y (space group P6_3/mmc), α-Ga (space group Cmce) and O₂ molecules.", "Magnetism: no moments survive from a start with parallel spins.", "Band gap (PBE): 3.38 eV, direct, at Γ."]}, "run_times": {"this_calculation": ["The learned potential PET-MAD, first guess at the structure, which DFT may not use (80 atoms): 13 s on 4 vCPUs (AMD EPYC).", "PBE single point, 2 runs (80 atoms): 12 s (4×4×4 k-mesh) and 19 s (3×3×3 k-mesh, spin-polarised) on 16 vCPUs (AMD EPYC).", "PBE relaxation (80 atoms, 3×3×3 k-mesh, 5 steps): 63 s on 16 vCPUs (AMD EPYC).", "PBE single point with band energies, 2 runs (80 atoms, 3×3×3 k-mesh): 13 s (bands at 2 k-points) and 16 s (bands at 8 k-points) on 16 vCPUs (AMD EPYC).", "Together these used 34 vCPU-minutes."]}}